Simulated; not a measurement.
{"property": "binding energies and charge levels of a defect pair", "host": "wurtzite GaN", "formula": "GaN", "space_group": "P6_3mc", "defect": "Ca on a site of Ga next to an interstitial F", "symbol": "Ca_Ga–F_i", "method": "The defects' values and the gaps are calculated by DFT, and not measured. The main ones are the hybrid HSE06's, with r²SCAN's beside them where those were obtained. The program is the DFT code, a plane-wave PAW code, at 420 eV, with one mean-value k-point in each supercell. In every functional the cell is held at r²SCAN's lattice, and the host's sites and the distances between them are r²SCAN's. At each charge r²SCAN relaxed many starts in the small cell (sites, bonds made or broken, spins and random moves), and the best of those in the main cell. HSE06 then relaxed the best few at the charges that might be stable, with further starts where a carrier might settle on one atom. Charged cells have Kumagai and Oba's correction (Phys. Rev. B 89, 195205), by our own code, with the static permittivity. Band edges are the perfect crystal's in the same functional, a hybrid's from a coarse mesh plus r²SCAN's change to a fine one, and they aren't shifted to the measured gap. As a check of the size, r²SCAN's lowest structures were relaxed again in the large cell. There is no spin–orbit coupling, dispersion term or vibrational energy. Each run's spin is collinear and fixed. Open shells with no net spin were tried only on dangling bonds in a covalent crystal, or where some moments had turned over by themselves. Holes on separate anions were mostly tried only with parallel spins, so their net spin is undecided.", "known_error": "Against 60 measured levels of pairs, most of them in Si and none a deep one in an oxide, this method's HSE06 missed by 0.09 eV on average and by at most 0.42, so close levels or spins may be in the wrong order, and 14 of the 60 came out metastable or at or beyond a band's edge. Against 18 measured binding energies HSE06 missed by 0.21 eV on average and by at most 0.74, nearly always binding too strongly. Other functionals' values weren't checked against measurements. Levels in wide-gap oxides and nitrides are probably less sure, since they move with the share of exact exchange. The large cell moved about 95% of r²SCAN's levels and bindings by 0.09 eV or less, though it tends to move a layered host's further. Searching 61 defects again, with three times the random moves, found a lower state in HSE06 for 5 of them, by 0.2 to 0.5 eV, and at 7 of 183 stable charges.", "definitions": "The two parts are nearest neighbours of their kinds of site, and an interstitial lies beside its partner or on an atom beside it. A binding energy is the separate parts' energy less the pair's, so it's positive where they attract. At a fixed charge the parts share it in the cheapest way that their counted states allow, which may leave a hole (h⁺) or an electron (e⁻) to the crystal. At a given Fermi level each has its own stable charge, and electrons come and go at that level. A neutral defect is the lowest of its neutral state and its charged ones with their carriers given to the crystal, at the band's edge or self-trapped. Each charge has the lowest sites, shape and spin that were found for it, so a level may join states on unlike sites. Levels are thermodynamic. Stable charges, structures and unlabelled values are HSE06's. A level at or just beyond an edge is of a localised state, and may lie inside the real gap, above all where HSE06's is too narrow. Another functional's values are for the same charges, from its own valence band, and may lie outside its own gap. They're left out where no such state was obtained in it, or its lowest isn't counted. A state isn't counted if a carrier has over 30% of its weight spread on the far half of the atoms, so shallow, hydrogen-like levels are missing, and such a donor or acceptor shows as charged across the gap. Nor is one in which the host breaks down at an extreme charge, by joining its anions with more holes than the parts bring or by further atoms leaving their sites, though most that have a milder charge's shape do count, as do most pairs with v_O at +2. Such states weren't searched in full. A state's energy is its cell's less the perfect cell's, with its electrons exchanged at the valence band's top and no reservoir for its atoms. Its nearest atoms are in Å from its middle. An atom's moment is the spin in its share of the cell, which can be a neighbour's dangling bond's. A small v is a vacancy.", "notes_with_values_in_HSE06_unless_they_name_another_method": ["Some of these results are doubtful; see the notes after them."], "band_gap_eV": {"HSE06": 3.2, "r2SCAN": 2.35}, "binding_energies": {"at_fixed_charge": [{"reaction": "Ca_Ga(0) + F_i(+1) → Ca_Ga–F_i(+1)", "binding_eV": {"HSE06": 0.81}}, {"reaction": "Ca_Ga(-1) + F_i(+1) → Ca_Ga–F_i(0)", "binding_eV": {"HSE06": 0.96, "r2SCAN": 1.31, "r2SCAN_in_the_large_cell": 1.34}}, {"reaction": "Ca_Ga(-1) + F_i(0) → Ca_Ga–F_i(-1)", "binding_eV": {"HSE06": 0.9, "r2SCAN": 0.98, "r2SCAN_in_the_large_cell": 1.01}}, {"reaction": "Ca_Ga(-1) + F_i(-1) → Ca_Ga–F_i(-2)", "binding_eV": {"HSE06": 0.26, "r2SCAN": 0.26, "r2SCAN_in_the_large_cell": 0.29}}], "by_fermi_level_in_HSE06": [{"fermi_level": "the valence band's top", "reaction": "Ca_Ga(+1) + F_i(+1) + e⁻ → Ca_Ga–F_i(+1)", "binding_eV": {"HSE06": 0.78}}, {"fermi_level": "mid-gap", "reaction": "Ca_Ga(-1) + F_i(-1) → Ca_Ga–F_i(-2)", "binding_eV": {"HSE06": 0.26}}, {"fermi_level": "the conduction band's bottom", "reaction": "Ca_Ga(-1) + F_i(-1) → Ca_Ga–F_i(-2)", "binding_eV": {"HSE06": 0.26}}], "between_neutral_defects_in_HSE06": {"binding_eV": {"HSE06": 1.26}, "with_their_carriers_in_the_crystal": []}}, "stable_charges_in_HSE06": [1, 0, -1, -2], "charge_transition_levels": [{"transition": "(+1/0)", "above_valence_band_eV": {"HSE06": 0.33}, "below_conduction_band_in_HSE06_eV": 2.87}, {"transition": "(0/-1)", "above_valence_band_eV": {"HSE06": 0.84, "r2SCAN": 0.38, "r2SCAN_in_the_large_cell": 0.38}, "below_conduction_band_in_HSE06_eV": 2.35}, {"transition": "(-1/-2)", "above_valence_band_eV": {"HSE06": 1.32, "r2SCAN": 0.87, "r2SCAN_in_the_large_cell": 0.86}, "below_conduction_band_in_HSE06_eV": 1.88}], "parts_alone": {"Ca_Ga": {"stable_charges_in_HSE06": [1, 0, -1], "charge_transition_levels": [{"transition": "(+1/0)", "above_valence_band_eV": {"HSE06": 0.03}, "below_conduction_band_in_HSE06_eV": 3.17}, {"transition": "(0/-1)", "above_valence_band_eV": {"HSE06": 0.49, "r2SCAN": 0.16, "r2SCAN_in_the_large_cell": 0.16}, "below_conduction_band_in_HSE06_eV": 2.71}]}, "F_i": {"stable_charges_in_HSE06": [1, -1], "charge_transition_levels": [{"transition": "(+1/-1)", "above_valence_band_eV": {"HSE06": 0.73, "r2SCAN": 0.1, "r2SCAN_in_the_large_cell": 0.1}, "below_conduction_band_in_HSE06_eV": 2.47}], "levels_of_metastable_charges_between": [{"transition": "(+1/0)", "above_valence_band_eV": {"HSE06": 0.78, "r2SCAN": 0.05, "r2SCAN_in_the_large_cell": 0.05}, "below_conduction_band_in_HSE06_eV": 2.42}, {"transition": "(0/-1)", "above_valence_band_eV": {"HSE06": 0.67, "r2SCAN": 0.16, "r2SCAN_in_the_large_cell": 0.14}, "below_conduction_band_in_HSE06_eV": 2.52}]}}, "states": [{"method": "HSE06", "charge": 2, "stable_for_fermi_levels_eV": null, "net_spin_μB": 2, "structure": "One F lies 0.94 Å from a 4-fold site of Ga, with 1 N at 1.46 Å and 1 Ca at 2.08 Å. One Ca lies between the sites, with 1 F at 2.08 Å, 6 N at 2.17 to 2.75 Å and 2 Ga at 2.61 to 2.62 Å. Those two atoms are 2.08 Å apart. Its largest moments, in μB, are 0.79 on N and 0.78 on N.", "energy_eV": {"HSE06": 1163.091}, "of_which_Kumagai_Oba_correction_eV": 0.771}, {"method": "HSE06", "charge": 1, "stable_for_fermi_levels_eV": [0.0, 0.33], "net_spin_μB": 1, "structure": "One F lies 0.99 Å from a 4-fold site of Ga, with 1 N at 1.45 Å and 1 Ca at 2.08 Å. One Ca lies between the sites, with 1 F at 2.08 Å, 6 N at 2.18 to 2.80 Å and 2 Ga at 2.62 Å. Those two atoms are 2.08 Å apart. Its largest moments, in μB, are 0.79 on N.", "energy_eV": {"HSE06": 1163.015}, "of_which_Kumagai_Oba_correction_eV": 0.225, "nearest_atoms": ["F 0.01 -1.02 -0.21", "Ca -0.01 1.02 0.21", "N -0.01 -2.26 -0.95", "N -1.86 1.08 -0.95", "N 1.84 1.08 -0.95", "N -0.01 -0.02 2.22", "Ga 1.70 -2.91 -0.20", "Ga -1.72 -2.90 -0.21", "Ga -1.78 2.88 -0.30", "Ga 1.77 2.87 -0.30"], "next_state_found": {"method": "HSE06", "higher_by_eV": {"HSE06": 0.02}, "net_spin_μB": 1, "structure": "One F lies between the sites, with 1 Ca at 2.03 Å, 4 Ga at 2.15 to 2.61 Å and 6 N at 2.29 to 2.57 Å. One Ca lies 0.55 Å from a 4-fold site of Ga, with 1 F at 2.03 Å and 5 N at 2.14 to 2.88 Å. Those two atoms are 2.03 Å apart. Its largest moments, in μB, are -0.81 on N, 0.80 on N and 0.80 on N. With opposed moments it may be a broken-symmetry stand-in, in which case the true spin state and the gaps to other spins may differ."}}, {"method": "HSE06", "charge": 0, "stable_for_fermi_levels_eV": [0.33, 0.84], "net_spin_μB": 2, "structure": "One F lies between the sites, with 5 Ga at 2.10 to 2.57 Å, 1 Ca at 2.14 Å and 6 N at 2.27 to 2.66 Å. One Ca lies on a 4-fold site of Ga, with 1 F at 2.14 Å and 4 N at 2.19 to 2.42 Å. Those two atoms are 2.14 Å apart. Its largest moments, in μB, are 0.79 on N and 0.78 on N.", "energy_eV": {"HSE06": 1163.345}, "of_which_Kumagai_Oba_correction_eV": 0, "nearest_atoms": ["F 0.00 -0.78 -0.73", "Ca 0.00 0.78 0.73", "Ga 1.62 -0.12 -1.89", "Ga -1.61 -0.12 -1.90", "N 0.01 2.88 0.07", "N 0.00 0.82 2.94", "N -2.07 -0.27 0.06", "N 2.07 -0.27 0.07", "Ga 0.00 -2.83 -1.78", "N 0.00 -2.95 0.21", "N 0.00 0.90 -2.47", "Ga 1.63 -2.05 0.80", "Ga -1.64 -2.05 0.80", "N 1.61 -1.96 -2.48", "N -1.61 -1.96 -2.48"], "next_state_found": {"method": "HSE06", "higher_by_eV": {"HSE06": 0.03}, "net_spin_μB": 2, "structure": "One F lies between the sites, with 1 Ca at 2.03 Å, 4 Ga at 2.07 to 2.65 Å and 6 N at 2.26 to 2.62 Å. One Ca lies 0.46 Å from a 4-fold site of Ga, with 1 F at 2.03 Å and 5 N at 2.17 to 2.82 Å. Those two atoms are 2.03 Å apart. Its largest moments, in μB, are 0.80 on N and 0.80 on N."}}, {"method": "HSE06", "charge": -1, "stable_for_fermi_levels_eV": [0.84, 1.32], "net_spin_μB": 1, "structure": "One F lies between the sites, with 4 Ga at 2.00 to 2.51 Å, 1 Ca at 2.19 Å and 5 N at 2.25 to 2.54 Å. One Ca lies on a 4-fold site of Ga, with 1 F at 2.19 Å and 4 N at 2.22 to 2.40 Å. Those two atoms are 2.19 Å apart. Its largest moments, in μB, are 0.78 on N.", "energy_eV": {"HSE06": 1164.19}, "of_which_Kumagai_Oba_correction_eV": 0.085, "nearest_atoms": ["F -0.04 -0.80 -0.75", "Ca 0.04 0.80 0.75", "Ga -1.54 -0.08 -1.86", "Ga 1.71 -0.05 -1.71", "Ga 0.08 -2.76 -1.71", "N 0.09 2.93 0.14", "N 0.08 0.87 2.99", "N -2.04 -0.23 0.11", "N 2.02 -0.12 0.19", "N 0.10 -2.89 0.28", "N 0.09 0.96 -2.41", "Ga -1.55 -2.00 0.85", "N -1.55 -1.93 -2.45", "Ga 1.73 -1.89 0.84", "N 1.70 -1.89 -2.40"], "next_state_found": {"method": "HSE06", "higher_by_eV": {"HSE06": 0.09}, "net_spin_μB": 1, "structure": "One Ca lies on a 4-fold site of Ga, with 1 F at 2.04 Å and 4 N at 2.20 to 2.44 Å. One F lies between the sites, with 2 Ga at 1.94 to 2.07 Å, 1 Ca at 2.04 Å and 5 N at 2.35 to 2.45 Å. Those two atoms are 2.04 Å apart. Its largest moments, in μB, are 0.81 on N."}}, {"method": "HSE06", "charge": -2, "stable_for_fermi_levels_eV": [1.32, 3.2], "net_spin_μB": 0, "structure": "One Ca lies on a 4-fold site of Ga, with 1 F at 2.06 Å and 4 N at 2.23 to 2.34 Å. One F lies between the sites, with 4 Ga at 1.99 to 2.58 Å, 1 Ca at 2.06 Å and 6 N at 2.33 to 2.56 Å. Those two atoms are 2.06 Å apart.", "energy_eV": {"HSE06": 1165.506}, "of_which_Kumagai_Oba_correction_eV": 0.509, "nearest_atoms": ["Ca -0.81 0.47 -0.42", "F 0.81 -0.47 0.42", "Ga 0.83 -2.32 -0.32", "Ga 2.43 0.43 -0.32", "N -2.66 1.53 -1.09", "N 1.09 1.55 -1.11", "N -0.81 -1.71 -1.11", "N 0.83 -2.43 1.69", "N 2.52 0.48 1.70", "N -0.83 0.47 1.92", "N 2.50 -1.44 -1.03", "Ga 0.83 1.33 2.28", "Ga 2.40 -1.39 2.25", "Ga -0.75 -1.40 2.27"], "next_state_found": {"method": "HSE06", "higher_by_eV": {"HSE06": 0.04}, "net_spin_μB": 0, "structure": "One F lies between the sites, with 5 Ga at 2.02 to 2.57 Å, 1 Ca at 2.27 Å and 6 N at 2.32 to 2.52 Å. One Ca lies on a 4-fold site of Ga, with 4 N at 2.24 to 2.27 Å and 1 F at 2.27 Å. Those two atoms are 2.27 Å apart."}}], "search": {"charges_tried": [-4, -3, -2, -1, 0, 1, 2, 3, 4], "r2SCAN_relaxations_in_the_small_cell": 503, "r2SCAN_relaxations_in_the_main_cell": 61, "HSE06_relaxations": 34}, "host_crystal": {"lattice": "relaxed in r²SCAN", "primitive_cell_Å": ["3.1830 0.0000 0.0000", "-1.5915 2.7566 0.0000", "0.0000 0.0000 5.1833"], "atoms_Å": ["Ga 0.0000 1.8377 0.0001", "Ga 1.5915 0.9189 2.5917", "N 0.0000 1.8377 1.9530", "N 1.5915 0.9189 4.5447"], "static_permittivity_in_r2SCAN_xx_yy_zz": [9.6, 9.6, 10.6], "supercells": {"small": {"atoms": 72, "nearest_image_Å": 9.9}, "main": {"atoms": 156, "nearest_image_Å": 12.6, "matrix": [[3, -1, 1], [-2, -3, 2], [1, -2, -2]], "k_point": [0.23, 0.27, 0.25]}, "large": {"atoms": 312, "nearest_image_Å": 16.4}}}, "notes_on_the_results": {"notes_with_values_in_HSE06_unless_they_name_another_method": ["Ca_Ga–F_i(+1) is metastable: in r²SCAN the same atoms are 0.43 eV lower as another defect, which isn't counted and wasn't itself searched. There: One N lies between the sites, with 1 N at 1.38 Å, 1 Ga at 1.81 Å and 1 Ca at 2.32 Å. One F lies 0.39 Å from a 4-fold site of N, with 4 Ga at 1.99 to 2.48 Å and 1 N at 2.47 Å. One Ca lies on a 4-fold site of Ga, with 6 N at 2.20 to 2.96 Å. Of the host's other atoms, these have drawn apart: N–Ga from 1.95 to 2.56 Å. Its largest moments, in μB, are 0.50 on N and 0.33 on N.", "Ca_Ga–F_i(+1) has another spin within 0.1 eV, so its spin is undecided.", "Ca_Ga–F_i(0) is metastable: in r²SCAN the same atoms are 0.28 eV lower as another defect, which isn't counted and wasn't itself searched. There: One N lies between the sites, with 1 N at 1.55 Å, 2 Ga at 1.79 to 2.15 Å and 1 Ca at 2.39 Å. One F lies 0.68 Å from a 4-fold site of N, with 2 Ga at 1.89 to 2.08 Å, 1 Ca at 2.21 Å and 1 N at 2.33 Å. One Ca lies on a 4-fold site of Ga, with 1 F at 2.21 Å and 4 N at 2.23 to 2.39 Å. Of the host's other atoms, these have drawn apart: Ga–N from 1.95 to 2.54 Å.", "Ca_Ga–F_i(0) has another spin within 0.1 eV, so its spin is undecided.", "In r²SCAN, at some Fermi levels, the atoms of Ca_Ga–F_i are lower as another defect of charge +3, which isn't counted. There: One Ca lies 0.82 Å from a 4-fold site of Ga, with 1 F at 2.16 Å, 6 N at 2.17 to 2.96 Å and 2 Ga at 2.77 to 2.79 Å. One F lies 0.49 Å from a 4-fold site of N, with 3 Ga at 2.04 to 2.29 Å and 1 Ca at 2.16 Å. One N lies 0.79 Å from a 4-fold site of N, with 1 N at 1.19 Å, 1 Ga at 2.03 Å and 1 Ca at 2.35 Å. Of the host's other atoms, these have drawn apart: Ga–N from 1.95 to 2.77 Å. Its largest moments, in μB, are 0.43 on N and 0.36 on N.", "In r²SCAN, at some Fermi levels, the atoms of F_i are lower as another defect of charge +2, which isn't counted. There: One N lies between the sites, with 1 N at 1.38 Å and 2 Ga at 1.82 to 2.11 Å. One F lies 0.53 Å from a 4-fold site of N, with 4 Ga at 2.00 to 2.55 Å and 1 N at 2.40 Å. Those two atoms are 2.40 Å apart. Of the host's other atoms, these have drawn apart: N–Ga from 1.95 to 2.65 Å. Its largest moments, in μB, are 0.63 on N and 0.22 on N."]}, "run_times": ["search of many r²SCAN relaxations, four at a time, in the small cell, 13 runs (72 to 73 atoms): 352 to 2,002 s each on 16 vCPUs (AMD EPYC).", "r²SCAN relaxation, in the main cell, 62 runs: 49 to 476 s each on 8 vCPUs (AMD EPYC, Intel Xeon).", "HSE06 band edges, in the primitive cell (4 atoms): 11 s on 32 vCPUs (AMD EPYC).", "r²SCAN band edges, in the primitive cell, 2 runs (4 atoms): 6 to 9 s each on 32 vCPUs (AMD EPYC).", "HSE06 relaxation, in the main cell, 35 runs: 6 to 23 s each on one H100.", "r²SCAN relaxation, in the large cell: 58 s on 32 vCPUs (AMD EPYC).", "r²SCAN relaxation, in the large cell, 5 runs: 6 to 12 s each on one H100."]}